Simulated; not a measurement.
{"formula": "Hg2GeO4", "space_group": "Fddd", "property": "point defect", "of": {"defect": "O vacancy"}, "method": {"name": "r²SCAN+rVV10 supercell at one k-point, searched from several starting structures in PBEsol, corrected for its size, and set against HSE06's band edges", "program": "VASP 6.6.1, with our DFT code for the band edges and the permittivity, and pydefect 0.10.1 for the correction", "known_error": "Seven anion vacancies' levels were 0.6 eV from measured ones on average; formation energies were 0.5 eV off for Schottky and Frenkel pairs, nearly all in halides, and a like calculation of neutral oxygen vacancies was 0.8 eV off."}, "notes": ["Charges from +2 to 0 were calculated, in a supercell of 56 atoms whose images lie 10.2 Å apart. There, at one mean-value k-point, away from Γ, VASP relaxed eight defect structures with PBEsol, and then, with r²SCAN+rVV10, the best at each charge that the defect held. A relaxation stops, often at its first step in the second functional, once it is predicted to gain under 4 meV more in the first or 8 meV in the second, and that gain is counted. One that runs out of steps may have up to 50 meV left. The size correction (after Kumagai and Oba) uses a static permittivity of 8.8 to 14.6 by axis.", "Only the nearest neighbours are listed, so longer bonds may be left out.", "The remaining notes are on the crystal's structure and ground state.", "The gap in r²SCAN+rVV10 is typically 20 to 30% too narrow, by our tests."], "caution": "Some of these results are doubtful; see the notes after them.", "values": {"host_band_gap_eV": 2.29, "stable_charges": [2, 0], "further_charges_may_be_stable": true, "transition_levels": [{"charges": "+2/0", "above_valence_band_eV": 1.5, "below_conduction_band_eV": 0.79}], "formation_energy_with_fermi_level_at_valence_band_top_eV": {"+2": -1.47, "+1": 0.31, "0": 1.52}, "formation_energy_with_fermi_level_in_mid_gap_eV": 0.82, "growth_for_these_energies": {"chemical_potentials_from_elements_at_0_K_eV": {"O": -0.89}, "in_equilibrium_with": ["the phases into which the crystal would decompose, in its place", "solid GeO₂ from the Materials Project", "solid HgO from the Materials Project", "solid Hg₆Ge₂O₇ (structure by analogy)"]}, "capture_of_a_carrier": {"charge_before": 0, "captures": "hole", "zero_phonon_line_eV": 1.21, "relaxation_energy_eV": 0.77, "mean_phonon_energy_meV": 17, "huang_rhys_factor": null, "classical_barrier_to_nonradiative_capture_eV": 0.06, "emission_peak_if_radiative_eV": null, "emission_width_at_300_K_eV": null}}, "structure": {"origin_choice": 2, "cell": {"a": 6.639, "b": 10.483, "c": 11.529}, "sites": [["Hg", "16f", 0.125, 0.4512, 0.125], ["Ge", "8a", 0.125, 0.125, 0.125], ["O", "32h", 0.0187, 0.268, 0.4584]], "relaxed_in": "r²SCAN+rVV10", "starting_structure": "a measured one from the Crystallography Open Database"}, "ground_state": {"method": "r²SCAN+rVV10", "program": "our DFT code", "energy_above_hull_meV_per_atom": 18, "magnetic_order": "none"}, "notes_on_the_results": {"notes": ["Aligned by the mean electrostatic potential, HSE06's valence-band top lies 0.64 eV below r²SCAN+rVV10's, and its conduction-band bottom 0.28 eV above r²SCAN+rVV10's, whose gap is 1.37 eV with the supercell's settings. These values leave out spin–orbit coupling, which hardly changes the ground state's gap. Unless it is said below, a deep level stays put while those edges move, so its depth changes by that edge's shift.", "The level (+2/0) takes more than one electron at once (negative U), and there the charge +1 lies 0.29 eV higher.", "At a charge of +2, one Ge atom nearby moves 1.0 Å away from the site, and then has 4 O at 1.74 to 1.90 Å. At a charge of 0, its nearest Ge (at first 1.76 Å away) moves about 0.3 Å inwards, and its nearest Hg (at first 2.07 Å away) moves about 0.4 Å inwards.", "By these energies the crystal can't form from O₂ at 1000 K and 1 bar (−1.10 eV for O), so, of the growths that its competing phases allow, the one that needs the least of that gas is taken, whether or not it is the best. These energies put the crystal 18 meV per atom above its competing phases of other formulas, which is within the functional's error, so it is taken as level with them, which narrows the chemical potentials' range or fixes them.", "At a charge of 0 the defect can capture a hole from the valence-band top, which frees 1.21 eV. The atoms then move, by 16.6 amu^½ Å in mass-weighted distance, and give 0.77 eV to phonons, so the emission peaks at 0.44 eV. Of that relaxation, 0.18 eV is the correction for the cell's size, mostly for the ions' polarisation beyond it. The motion and its forces are only those within the cell. By the forces that set off that motion, the phonons' mean energy is 17 meV, and so the Huang–Rhys factor is 45. That makes the band 0.27 eV wide at half its height in the cold, and 0.48 eV at 300 K. The two states' parabolas cross 0.06 eV up, which is the classical barrier to capture without light. Any error in HSE06's gap passes into these energies. This capture is at the level (+1/0), 1.21 eV above the valence-band top and 1.08 eV below the conduction-band bottom. That isn't among the levels above, since the state at a charge of +1 misses being stable by 0.29 eV where it comes nearest. In that state, with one unpaired electron and 39% of the atoms' spin on one Hg, one Ge atom nearby moves 1.0 Å away from the site, and then has 4 O at 1.74 to 1.89 Å. Stiff modes rule the phonons' mean energy, and far softer ones the atoms' motion, so that Huang–Rhys factor can't be trusted. By these energies so much of what the capture frees goes to phonons that it would hardly give light, so its peak and width are only for information. The hole is taken from its band's edge, though by this method it first traps itself in this crystal, by perhaps 0.29 eV, which would lower the zero-phonon line by as much. In our tests in GaN, this method's emission peaks were 0.15 to 0.9 eV too low.", "No run was made at a negative charge, since the search stops where PBEsol shows no level of the defect's own for more electrons, so such a state isn't ruled out.", "With the Fermi level less than 0.73 eV above the valence-band top its energy is below zero, so it would form until it had pushed the Fermi level back.", "The remaining notes are on the crystal's structure and ground state.", "Learned potentials relaxed some other structures of this formula and put them higher, and DFT didn't calculate them, so one may still be lower."]}, "run_times": {"this_property": ["Our DFT code, r²SCAN single point, 2 runs (14 atoms): 8 s (45 k-points) and 15 s (6×6×6 k-mesh) on 4 vCPUs (AMD EPYC).", "Our DFT code, r²SCAN single point with band energies, 3 runs (14 atoms): from 8 s (45 k-points, bands at 12 k-points) to 14 s (45 k-points, bands at 58 k-points) on 4 vCPUs (AMD EPYC), summing to 33 s.", "Our DFT code, HSE06 single point with band energies (14 atoms, 105 k-points, bands at 3 k-points): 2.0 min on 16 vCPUs (AMD EPYC).", "Our DFT code, r²SCAN DFPT Γ-point phonons, permittivity and Born charges with their ground state (14 atoms, 5×5×5 k-mesh, further k-points of its own for the field's response): 86 s on 16 vCPUs (AMD EPYC).", "pydefect, finite-size charge corrections, 8 runs: 2 to 3 s each on 4 vCPUs, summing to 18 s.", "Its runs, timed or not, include those on the perfect crystal, and any on an element, but not those behind its hull of competing phases."]}}